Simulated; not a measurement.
{"material": "amorphous SiO₂/largely crystalline HfO₂ with an oxide layer of 50% Ta and 50% Y, at 3.6×10¹⁴ cations/cm²", "family": "thinner and thicker dipole layers between amorphous silica and largely crystalline hafnia", "design": {"dopant": "Y", "codopant": "Ta", "share": 50, "cations": 4}, "added_cations_1e14_per_cm2": {"Ta": 1.81, "Y": 1.81}, "method": "Learned potentials made this structure. NEP89 quenched the two films, and PET-MAD relaxed them, and then, with every mass set to 25 u, melted the middle of the stack at 5000 K, held it at 3200 K for 4.5 ps, cooled it to 1400 K in 9 ps and then to 100 K, and relaxed it. r²SCAN at 500 eV (PAW, Γ point, dipole correction) then relaxed it for up to 12 steps, towards 0.12 eV/Å. Atoms tagged 0 stayed where the potentials put them, and those tagged 2 moved as one body. The undoped stacks' and crystalline oxides' values were calculated beforehand in the DFT code, with the same PAW files. A threshold shift is the vacuum step of a blank, which is the same stack with a layer of HfO₂, less this stack's. The blank's layer has as many cations as this one. What HSE06 adds to the blank is taken from a blank with eight. No cell was tested for whether bonds still join the silica to the hafnia.", "check_against_measurements": "At this dose the method failed its check. With La, Al and Y, mean shifts from the blank were 0.165 V off, where predicting no shift gives 0.166, though the three came out in the measured order. From the stack with no layer, which wasn't the check's zero, they were 0.05 V off. The measured values were interpolated or scaled from other doses, and the other elements and quantities are unchecked at this one. Measured with Ta alone, in other stacks: about +0.1 V from a cap of unknown dose (Sato et al., VLSI Symposium 2008). Measured with Y alone, in other stacks: −0.14 V for 0.1 nm of its oxide, and −0.22 V for 0.7 nm (Zheng et al., IEEE Transactions on Electron Devices, 2022).", "limits": "There is no silicon channel, gate metal or fixed charge, and the layer was put at the interface by hand. The potentials have no explicit long-range electrostatics. PET-MAD's energies favour large dipoles more than r²SCAN's do, so it probably exaggerates differences between layers. The slab's free faces can set its gap. The melt's height is fixed by an assumed volume for each oxide, which the added thickness mostly repeats.", "note": "This is one small glass. Its step scatters from glass to glass by 0.6 to 1.2 V, depending on the layer, so only the mean of many is a prediction. A state's shares are as the DFT code divides it among the atoms, and another division would give other shares.", "zero_of_the_shifts": "The blank only adds HfO₂ to HfO₂, which should shift nothing, yet its vacuum step lies 0.21 ± 0.05 V from that of the stack with no layer, for an unknown cause. So the zero of these shifts is unsure by about that much, and those from the blank were mostly more negative than the measured ones. This layer's mean shift is negative from the blank and positive from the stack with no layer, so the calculation doesn't show which way it moves a threshold.", "threshold_shift_of_all_cells_V": {"mean": -0.13, "standard_error": 0.082, "cells": 127, "mean_from_the_stack_with_no_layer": 0.084}, "r2SCAN": {"vacuum_step_hafnia_less_silica_eV": -0.654, "slab_gap_eV": 4.284, "highest_filled_state_shares": {"Si": 0.0, "O": 0.95, "Hf": 0.05, "Y": 0.0, "Ta": 0.0}, "lowest_empty_state_shares": {"Si": 0.0, "O": 0.36, "Hf": 0.51, "Y": 0.01, "Ta": 0.11}, "threshold_shift_V": -1.039, "largest_force_left_eV_per_angstrom": 0.108, "dopants": {"Ta": {"effective_coordination_number": 4.8, "oxygen_bond_angstrom": 1.911, "share_of_its_oxygens_on_Si": 0.2, "share_of_its_oxygens_on_Hf": 0.7}, "Y": {"effective_coordination_number": 5.75, "oxygen_bond_angstrom": 2.261, "share_of_its_oxygens_on_Si": 0.36, "share_of_its_oxygens_on_Hf": 0.82}}, "Si_O_Si_bridges": 40, "oxygens_on_one_Si": 16, "O_O_bonds": 0}, "structure_from_the_learned_potentials": {"cell_angstrom": [10.5, 10.5, 28.0], "elements": "Si Si O O O Si O Si Si O O Si O O Si O O O O O O Si O O Si Si Si Si O O O Si O O O O Si O Si O O O O O Si O O O Si O O Si O Si O O Si O O O Si O Si O O O O O Si O Si O Hf O Hf O O O O O O O O O Hf Hf Hf Hf O O O O O O O Hf Hf Hf O O O O O Hf Hf O O O O Hf O Hf O O O Hf O Hf Hf O Hf O O Hf O O O O Hf Hf Hf O Hf O O O O O Hf O Hf O O O Y O O O O Y O Ta Ta O O O", "tags": "110100111011100001001011010000100110001000000011011111000101111100111011111111111121212121222112112221222221222212122122121212212121112121111222111111111111", "positions_angstrom": [[0.807, 5.353, 10.694], [5.799, 7.579, 9.554], [6.332, 1.3, 5.204], [5.011, 5.319, 16.094], [5.314, 8.679, 8.411], [4.929, 1.329, 6.058], [3.182, 3.411, 13.128], [8.446, 4.444, 10.473], [2.231, 9.671, 13.434], [9.841, 3.925, 6.931], [7.681, 5.522, 11.414], [5.213, 0.111, 16.446], [4.152, 3.794, 17.861], [1.359, 10.039, 5.451], [8.41, 9.022, 7.398], [3.289, 8.158, 5.631], [5.456, 6.79, 6.427], [9.828, 5.277, 10.11], [3.045, 9.826, 7.644], [9.927, 9.384, 6.969], [4.532, 6.636, 10.031], [8.284, 3.799, 7.393], [2.322, 1.738, 10.401], [1.906, 0.175, 14.68], [10.483, 0.13, 6.096], [10.482, 7.751, 12.504], [7.74, 1.018, 5.978], [6.879, 6.454, 7.122], [4.402, 2.863, 6.138], [0.426, 1.409, 6.966], [8.579, 1.532, 13.442], [3.821, 6.833, 6.41], [3.861, 0.31, 5.367], [2.6, 6.016, 15.026], [0.967, 3.878, 11.435], [8.003, 7.577, 6.793], [0.567, 2.962, 7.357], [3.082, 6.84, 7.888], [0.908, 2.475, 10.501], [7.867, 2.301, 6.965], [8.279, 9.181, 8.99], [9.19, 0.723, 5.225], [6.716, 6.516, 8.741], [3.444, 5.372, 5.783], [4.472, 10.071, 8.417], [1.948, 3.514, 6.783], [9.369, 9.75, 15.591], [4.171, 10.409, 9.964], [2.856, 9.693, 6.013], [0.904, 6.556, 11.77], [10.374, 1.47, 11.249], [3.483, 5.83, 9.06], [6.655, 8.33, 10.737], [8.825, 1.53, 11.804], [8.104, 3.951, 8.984], [0.556, 2.949, 8.975], [3.469, 4.04, 6.733], [0.874, 9.1, 12.731], [7.447, 10.14, 6.76], [10.278, 6.963, 13.892], [4.693, 3.066, 12.65], [3.032, 0.162, 12.39], [5.59, 4.34, 17.251], [2.1, 5.469, 9.778], [3.98, 4.497, 8.238], [5.157, 0.792, 7.591], [4.7, 1.96, 11.455], [8.119, 0.158, 11.198], [3.547, 0.916, 11.052], [7.414, 4.981, 6.697], [8.127, 9.108, 10.63], [9.248, 8.25, 11.503], [7.496, 6.673, 18.645], [4.032, 1.272, 16.359], [7.633, 1.89, 18.299], [1.174, 5.209, 17.966], [9.312, 7.734, 19.136], [5.248, 6.636, 13.578], [6.524, 0.489, 15.635], [8.727, 2.359, 16.306], [7.867, 7.724, 16.92], [6.352, 5.127, 18.407], [2.383, 9.522, 22.787], [5.421, 0.109, 18.082], [2.381, 2.838, 21.262], [1.106, 0.844, 18.752], [5.881, 8.087, 21.268], [9.206, 6.432, 15.599], [4.132, 6.684, 20.782], [8.264, 0.046, 18.167], [9.383, 9.518, 22.792], [7.631, 9.206, 20.975], [2.381, 1.462, 22.734], [2.4, 3.554, 15.802], [6.429, 3.031, 16.757], [4.134, 0.173, 22.359], [2.925, 2.037, 14.689], [7.134, 2.285, 14.886], [2.382, 6.713, 22.737], [0.632, 9.206, 20.972], [0.634, 6.685, 20.781], [5.499, 4.33, 12.202], [0.631, 3.956, 20.969], [5.882, 2.839, 21.262], [7.633, 0.172, 22.36], [2.379, 4.271, 22.788], [7.63, 6.686, 20.781], [9.258, 2.838, 18.976], [4.13, 1.435, 20.778], [7.632, 5.422, 22.361], [0.634, 1.434, 20.776], [9.382, 2.838, 21.262], [8.892, 5.379, 17.543], [5.883, 4.267, 22.791], [5.872, 7.943, 19.07], [4.131, 5.422, 22.363], [7.633, 1.434, 20.777], [4.154, 7.283, 15.084], [0.632, 5.422, 22.36], [9.382, 6.709, 22.735], [0.703, 7.13, 18.575], [4.132, 3.956, 20.974], [2.362, 8.001, 19.199], [9.382, 8.088, 21.266], [2.913, 0.007, 18.569], [4.135, 9.208, 20.971], [9.382, 1.458, 22.73], [8.386, 3.021, 11.295], [2.383, 8.089, 21.265], [4.124, 8.683, 18.341], [0.633, 0.173, 22.358], [3.509, 7.118, 17.189], [2.935, 5.133, 16.865], [0.337, 9.576, 18.185], [5.881, 9.516, 22.796], [3.189, 8.5, 13.898], [9.382, 4.269, 22.789], [1.022, 2.49, 14.01], [4.119, 1.773, 18.59], [10.225, 4.665, 15.435], [10.14, 3.779, 17.277], [5.883, 1.456, 22.729], [7.632, 3.956, 20.972], [5.879, 6.708, 22.737], [10.288, 1.137, 15.065], [2.325, 2.485, 19.18], [7.262, 4.124, 14.181], [4.664, 9.083, 16.256], [0.01, 7.535, 16.726], [1.326, 4.645, 13.852], [7.764, 6.677, 14.272], [9.181, 9.154, 17.285], [6.737, 5.58, 13.121], [0.62, 1.852, 17.12], [5.165, 2.264, 14.022], [5.932, 2.48, 19.205]]}, "structure_after_r2SCAN": {"cell_angstrom": [10.5, 10.5, 28.0], "elements": "Si Si O O O Si O Si Si O O Si O O Si O O O O O O Si O O Si Si Si Si O O O Si O O O O Si O Si O O O O O Si O O O Si O O Si O Si O O Si O O O Si O Si O O O O O Si O Si O Hf O Hf O O O O O O O O O Hf Hf Hf Hf O O O O O O O Hf Hf Hf O O O O O Hf Hf O O O O Hf O Hf O O O Hf O Hf Hf O Hf O O Hf O O O O Hf Hf Hf O Hf O O O O O Hf O Hf O O O Y O O O O Y O Ta Ta O O O", "tags": "110100111011100001001011010000100110001000000011011111000101111100111011111111111121212121222112112221222221222212122122121212212121112121111222111111111111", "positions_angstrom": [[0.812, 5.367, 10.626], [5.795, 7.58, 9.551], [6.332, 1.3, 5.204], [5.016, 5.196, 15.87], [5.314, 8.679, 8.411], [4.929, 1.329, 6.058], [3.208, 3.336, 12.918], [8.48, 4.465, 10.439], [2.227, 9.623, 13.34], [9.841, 3.925, 6.931], [7.717, 5.564, 11.336], [5.229, -0.006, 16.221], [4.139, 3.664, 17.627], [1.359, 10.039, 5.451], [8.41, 9.022, 7.398], [3.289, 8.158, 5.631], [5.456, 6.79, 6.427], [9.847, 5.29, 10.024], [3.045, 9.826, 7.644], [9.927, 9.384, 6.969], [4.531, 6.64, 10.028], [8.284, 3.799, 7.393], [2.335, 1.75, 10.374], [1.924, 0.04, 14.642], [10.483, 0.13, 6.096], [10.479, 7.755, 12.406], [7.74, 1.018, 5.978], [6.879, 6.454, 7.122], [4.402, 2.863, 6.138], [0.426, 1.409, 6.966], [8.604, 1.492, 13.339], [3.821, 6.833, 6.41], [3.861, 0.31, 5.367], [2.593, 5.912, 14.82], [0.927, 3.889, 11.392], [8.003, 7.577, 6.793], [0.567, 2.962, 7.357], [3.082, 6.84, 7.888], [0.914, 2.468, 10.483], [7.867, 2.301, 6.965], [8.279, 9.181, 8.99], [9.19, 0.723, 5.225], [6.716, 6.516, 8.741], [3.444, 5.372, 5.783], [4.472, 10.071, 8.417], [1.948, 3.514, 6.783], [9.375, 9.621, 15.347], [4.111, 10.339, 9.961], [2.856, 9.693, 6.013], [0.915, 6.632, 11.61], [10.373, 1.43, 11.16], [3.498, 5.829, 9.056], [6.636, 8.34, 10.733], [8.835, 1.526, 11.715], [8.104, 3.951, 8.984], [0.556, 2.949, 8.975], [3.469, 4.04, 6.733], [0.855, 9.121, 12.625], [7.447, 10.14, 6.76], [10.284, 6.907, 13.753], [4.735, 3.032, 12.488], [3.043, 0.245, 12.41], [5.577, 4.214, 17.033], [2.128, 5.408, 9.75], [3.98, 4.497, 8.238], [5.157, 0.792, 7.591], [4.771, 1.914, 11.303], [8.078, 0.187, 11.123], [3.555, 0.917, 11.01], [7.414, 4.981, 6.697], [8.098, 9.121, 10.614], [9.224, 8.274, 11.459], [7.47, 6.549, 18.416], [4.06, 1.165, 16.137], [7.617, 1.733, 18.093], [1.166, 5.082, 17.728], [9.292, 7.61, 18.894], [5.234, 6.583, 13.398], [6.533, 0.384, 15.404], [8.722, 2.238, 16.137], [7.858, 7.584, 16.684], [6.332, 5.001, 18.191], [2.361, 9.35, 22.54], [5.421, -0.024, 17.856], [2.359, 2.666, 21.014], [1.088, 0.704, 18.51], [5.858, 7.915, 21.02], [9.184, 6.285, 15.395], [4.109, 6.511, 20.534], [8.249, -0.106, 17.916], [9.36, 9.346, 22.545], [7.609, 9.033, 20.727], [2.358, 1.29, 22.487], [2.418, 3.446, 15.55], [6.423, 2.908, 16.563], [4.111, 0.0, 22.112], [2.952, 1.904, 14.46], [7.142, 2.218, 14.719], [2.359, 6.54, 22.49], [0.609, 9.033, 20.724], [0.612, 6.512, 20.533], [5.564, 4.278, 12.033], [0.609, 3.783, 20.722], [5.859, 2.666, 21.015], [7.61, -0.001, 22.113], [2.357, 4.098, 22.541], [7.608, 6.513, 20.534], [9.258, 2.666, 18.766], [4.108, 1.262, 20.531], [7.61, 5.25, 22.113], [0.612, 1.261, 20.529], [9.36, 2.666, 21.014], [8.872, 5.236, 17.349], [5.861, 4.094, 22.544], [5.851, 7.804, 18.824], [4.109, 5.25, 22.115], [7.611, 1.262, 20.53], [4.113, 7.204, 14.882], [0.61, 5.249, 22.112], [9.36, 6.536, 22.487], [0.68, 6.998, 18.351], [4.11, 3.784, 20.726], [2.344, 7.86, 18.953], [9.36, 7.916, 21.018], [2.891, -0.126, 18.309], [4.112, 9.036, 20.723], [9.359, 1.286, 22.483], [8.444, 3.053, 11.28], [2.36, 7.916, 21.017], [4.1, 8.568, 18.114], [0.61, 0.0, 22.11], [3.511, 6.994, 16.961], [2.929, 5.014, 16.647], [0.336, 9.432, 17.927], [5.859, 9.344, 22.549], [3.192, 8.412, 13.647], [9.36, 4.096, 22.542], [1.06, 2.309, 13.776], [4.1, 1.645, 18.347], [10.205, 4.509, 15.228], [10.123, 3.659, 17.089], [5.86, 1.284, 22.482], [7.61, 3.784, 20.724], [5.857, 6.535, 22.49], [10.304, 1.021, 14.905], [2.304, 2.342, 18.931], [7.291, 4.109, 14.104], [4.652, 8.977, 16.024], [-0.015, 7.376, 16.498], [1.336, 4.487, 13.711], [7.771, 6.698, 14.076], [9.174, 9.013, 17.034], [6.742, 5.546, 13.015], [0.629, 1.741, 16.893], [5.203, 2.226, 13.85], [5.908, 2.336, 18.967]]}, "run_times": ["melt and quench of 2 cells with the learned potential PET-MAD, 64 runs (156 atoms): 2,221 to 5,518 s each on 4 vCPUs (AMD EPYC, Intel Xeon).", "r²SCAN relaxation, 127 runs (156 atoms): 96 to 543 s each on 16 vCPUs (AMD EPYC, Intel Xeon).", "HSE06 single point, 4 runs (156 atoms): 345 to 803 s each on 16 vCPUs (AMD EPYC, Intel Xeon)."]}